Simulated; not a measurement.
{"formula": "Y4Pd15Bi", "space_group": "P4/mmm", "property": "orbital make-up of the electronic states", "method": {"name": "r²SCAN, with Löwdin's projections of the states", "program": "our DFT code", "known_error": "In our tests on 61 crystals, our DFT code and VASP agreed within 0.05 eV on a centre and 1 point on a share nine times in ten, but another choice of orbitals often changes a share by 10 to 60% of itself, and typically moves a centre by 0.1 eV, or by 0.3 for an early metal's d and 0.7 for a metal's p."}, "notes": ["Our DFT code projects the states on free atoms' orbitals, made orthogonal by Löwdin's method, and our own script averages over energy, so counts and shares are approximate.", "A shell's centre is the mean energy of the middle 80% of its filled states, over all its element's atoms, and its marks are the means around their 10% and 90% points. Its count includes its share of the bonds, so a formally empty shell has one too.", "Energies are from the Fermi level, and states are counted down to −12 eV, or −17 for Y 4d, Bi 6s and Bi 6p. A shell may have gaps between its marks, so its centre is a mean and needn't be a level. Weight in a distant band can pull a mark far out, and the centre too.", "Densities of states are of both spins, and are converged to about 5%, except beside narrow peaks and in dips. Those at the Fermi level are averaged over about 0.1 eV, so beside a steep edge they take in its tail.", "The rest of the states lies in shells that aren't named, such as most elements' outer s, or in no orbital, as between the atoms. Most metals' empty p shells aren't projected on, so their neighbours' counts and shares take in part of that weight.", "The d shell of Y is wide enough to take in part of the neighbours' states, so its weight in the filled states and at the Fermi level can be too high.", "These states are calculated without spin–orbit coupling, which would split Bi 6p."], "structure": {"cell": {"a": 4.095, "c": 20.472}, "sites": [["Y", "2g", 0, 0, 0.2014], ["Y", "2g", 0, 0, 0.4002], ["Pd", "1c", 0.5, 0.5, 0], ["Pd", "2e", 0, 0.5, 0.5], ["Pd", "2h", 0.5, 0.5, 0.1977], ["Pd", "2h", 0.5, 0.5, 0.3997], ["Pd", "4i", 0, 0.5, 0.0991], ["Pd", "4i", 0, 0.5, 0.2995], ["Bi", "1a", 0, 0, 0]], "relaxed_in": "r²SCAN", "starting_structure": "a calculated one from the Alexandria database"}, "values": {"filled_shells": {"Y 4d": {"electrons_per_atom": 2.0, "centre_eV": -2.8, "lower_mark_eV": -4.4, "upper_mark_eV": -0.6}, "Pd 4d": {"electrons_per_atom": 9.3, "centre_eV": -2.63, "lower_mark_eV": -4.2, "upper_mark_eV": -1.0}, "Bi 6s": {"electrons_per_atom": 1.7, "centre_eV": -11.32, "lower_mark_eV": -12.6, "upper_mark_eV": -2.4}, "Bi 6p": {"electrons_per_atom": 2.9, "centre_eV": -4.63, "lower_mark_eV": -6.1, "upper_mark_eV": -1.1}}, "states_at_the_fermi_level_per_eV_per_atom": 0.24, "mean_states_per_eV_per_atom_in_ranges_from_the_fermi_level": {"−1.5 to 0 eV": 0.96, "−0.3 to 0 eV": 0.46, "0 to 0.3 eV": 0.23, "0 to 1.5 eV": 0.24}, "shares_at_the_fermi_level_percent": {"Pd 4d": 33, "Y 4d": 22, "Bi 6p": 7, "the rest": 37}, "states_at_the_fermi_level_per_eV_per_atom_of_its_element": {"Y 4d": 0.26, "Pd 4d": 0.11, "Bi 6s": 0.019, "Bi 6p": 0.35}}, "ground_state": {"method": "r²SCAN", "program": "our DFT code", "energy_above_hull_meV_per_atom": 0, "magnetic_order": "none"}, "notes_on_the_results": {"notes": ["Within 1.5 eV of the Fermi level the density of states, per eV and atom and averaged over about 0.1 eV, is highest (1.85) at the lower end of that range. Within 1.5 eV of the Fermi level it is lowest (0.15) at the upper end of that range."]}, "run_times": {"this_property": ["Our DFT code, r²SCAN single point with density of states (20 atoms, 243 k-points, 1,024-point k-mesh for the density of states): 1.9 min on 16 vCPUs (Intel Xeon)."]}}